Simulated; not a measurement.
{"formula": "GdAl2", "space_group": "Fd-3m", "property": "surface energy and work function", "of": {"face": "(1 0 0)", "termination": "half a plane of Al, with Gd at 0.99 Å beneath it as cut"}, "method": {"name": "r²SCAN on a slab", "program": "dft", "known_error": "In our r²SCAN tests on four faces of Fe and Ni, work functions were 0.25 to 1.0 eV too low, and Fe's mean surface energy matched measurement; other magnets' are untested."}, "notes": ["The slab was started in the crystal's magnetic order, and no other was tried at the face.", "The surface stress is rough: in our test on one face of a metal, it went from 0.8 to 1.9 N/m with the mesh and the thickness.", "The moments are sizes, for each element's outermost atoms, however deep those lie. Each is within a sphere whose radius is about 0.4 of its atom's shortest bond, so a change in that bond at the face changes the value by that alone.", "The cut leaves half of one plane on each side, and a face that ends in a whole plane can have very different values.", "The cut breaks 32.1 Gd–Al (3.27 Å), 12.9 Al–Al (2.79 Å) and 6.4 Gd–Gd (3.42 Å) bonds per nm², for the two new faces together.", "The slab is bare and stoichiometric. A learned potential (PET-OMat, with Tb for Gd) chose its cut and starting positions, from which r²SCAN relaxed it. A reconstruction may have been missed, and no other thickness was tried.", "The remaining notes are on the crystal's structure and ground state.", "r²SCAN can choose the wrong magnetic order in a metal."], "structure": {"origin_choice": 2, "cell": {"a": 7.889}, "sites": [["Gd", "8a", 0.125, 0.125, 0.125], ["Al", "16d", 0.5, 0.5, 0.5]], "relaxed_in": "r²SCAN", "starting_structure": "a calculated one from the Materials Project", "slab": {"atoms": 36, "thickness_A": 11.8, "surface_cell": {"a": 5.58, "b": 11.16, "gamma": 90.0}}}, "values": {"surface_energy_J_per_m2": 1.45, "work_function_eV": 3.45, "tensile_surface_stress_averaged_over_directions_N_per_m": 1.6, "outer_atoms_move_out_from_slab_middle_A": {"Al": -0.14}, "moment_within_spheres_of_topmost_atoms_μB": {"Gd": 7.37}, "their_moment_within_spheres_in_the_crystal_μB": {"Gd": 7.34}}, "ground_state": {"method": "r²SCAN", "program": "dft", "energy_above_hull_meV_per_atom": 0, "magnetic_order": "ferromagnetic"}, "notes_on_the_results": {"notes": ["Another cut of this face gives 1.48 J/m², as the mean of its two sides.", "Another cut of this face gives 1.42 J/m²."]}, "run_times": {"this_property": ["The learned potential PET-OMat, first guess at the structure, which DFT may not use (6 atoms): 9 s on 4 vCPUs (Intel Xeon).", "The learned potential PET-OMat, screening and relaxations of candidate slabs, 3 runs (at most 96 atoms): from 28 s (1 face) to 92 s (7 faces) on 16 vCPUs (AMD EPYC), summing to 2.5 min.", "r²SCAN relaxation in a fixed cell, 2 runs (spin-polarised, cell with vacuum, 5 steps): 70 s (18 atoms, 49 k-points) and 2.5 min (24 atoms, 35 k-points) on 4 vCPUs (AMD EPYC 9R45).", "r²SCAN relaxation in a fixed cell, 5 runs (spin-polarised, cell with vacuum): from 31 s (18 atoms, 49 k-points, 4 steps) to 2.5 min (36 atoms, 28 k-points, 5 steps) on 16 vCPUs (AMD EPYC), summing to 6.5 min.", "r²SCAN single point, 7 runs (spin-polarised): from 50 s (18 atoms, 100 k-points, cell with vacuum) to 7.5 min (24 atoms, 70 k-points, cell with vacuum) on 4 vCPUs, summing to 22 min.", "r²SCAN single point (36 atoms, 60 k-points, spin-polarised, cell with vacuum): 10 s on one H100 GPU.", "r²SCAN single point, 5 runs (spin-polarised): from 36 s (18 atoms, 100 k-points, cell with vacuum) to 94 s (36 atoms, 49 k-points, cell with vacuum) on 16 vCPUs (AMD EPYC), summing to 5.7 min.", "Together these used 5.6 vCPU-hours and 10 s of an H100.", "These runs were for 7 cuts of its faces together."]}}